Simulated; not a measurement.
{"property": "capture of carriers at a defect's level", "host": "β-Si₃N₄", "formula": "Si3N4", "space_group": "P6_3/m", "defect": "C on a site of N next to P on a site of Si", "symbol": "C_N–P_Si", "level": "(-1/-2)", "lies_on": "site 2 of N's 2 kinds (3 Si at a mean 1.74 Å in the crystal)", "method": "Every value is calculated by DFT, and not measured, in our plane-wave PAW DFT code. Each is under its method's name: the screened hybrid HSE06; DD-r²SCAN, which is r²SCAN with a share of 1/ε∞ = 0.248 of unscreened exact exchange; the middle-range hybrid HISS; or plain r²SCAN, whose gap is too narrow. The cell has 168 sites, on r²SCAN's lattice, with one mean-value k-point and smooth cutoffs centred on 480 eV (HSE06 and HISS) and 510 eV (DD-r²SCAN and r²SCAN). Each charge's start came from a search of many sites, shapes and spins in r²SCAN and HSE06, on an earlier build. HSE06 relaxed those starts. To find two states that a downhill path joins, one charge's structure is then given the other charge and relaxed. Each method relaxed both states at those spins, and followed each along the line through the minima, with closed shells kept unpolarised. Lower electronic states were searched for at both minima's structures, and not at the other points. The points take a looser SCF tolerance than the default, which moved a test's energy by under 0.2 meV. Where the carrier leaves its orbital on the defect, the difference of the two curves is extended as a straight line. Levels have Kumagai and Oba's correction (Phys. Rev. B 89, 195205), and count from that method's own band edges. The ions beyond the cell are added, as a second vibration that a point charge displaces, to the relaxation energies, Huang–Rhys factors, light, barriers and cross-sections. Cross-sections follow Alkauskas, Yan and Van de Walle (Phys. Rev. B 90, 075202), on each method's anharmonic curves. All take HSE06's electron–phonon coupling with the bands within 26 meV of the edge, uncorrected for the cell's charge, and a point charge's Sommerfeld factor at HSE06's harmonic mean mass. That analysis is by our own code. There is no spin–orbit coupling, dispersion term, vibrational entropy or narrowing of the gap by vibrations.", "lab_check": {"result": "This kind missed most of the marks that were set before it was compared with measurements. Only its levels passed. The figures are HSE06's, mostly for Si, Ge and GaN, and no gate oxide or silicon nitride was checked.", "levels": "Passed in HSE06 and DD-r²SCAN, and missed in the other two. 55 of 57 were found, and missed by 0.13 eV on average (10% of the gap), and by up to 0.67. DD-r²SCAN's missed by 0.13, HISS's by 0.18 and r²SCAN's by 0.28. Differences within a host missed by 0.14 eV, which is 90% of their mean size, though those over 0.2 eV had the right sign in 93% of pairs. The only three in oxides (Ga₂O₃ and ZnO) were all about 0.4 eV too shallow (34 to 71% of their depth). HSE06's gaps of GaN and AlN are 8% too narrow, and the other hybrids' 5 to 16% too wide. Oxides' gaps may be further off.", "relaxation_energies": "Missed. 20 were too large by 0.17 eV on average (53% of the measured mean), as an offset and not a factor, and the other hybrids' were larger still. In GaN about 0.07 eV of that comes from how the measured ones are defined. Changes within a host were good to 28%, and those over 0.1 eV had the right sign in 96% of pairs. Ten phonon energies were 37% too low, largely as they leave out the ions beyond the cell.", "light": "Missed. All 16 energies were too low, by 0.45 eV on average (17%; DD-r²SCAN's missed by 12% and HISS's by 11%) and by up to 1.3 in ZnO, though changes over 0.2 eV within a host all had the right sign. Ten widths in GaN were within 11% on average, but their order was unreliable.", "cross_sections": "Missed badly. 30 of 44 got a value. The 16 that release under three times their relaxation energy were off by a median factor of 10, and by up to 10⁵. The other 14 were off by a median factor of about 6,000, and by up to 10¹⁰ or more, nearly all too low, as were all 7 at attractive centres.", "barriers": "Missed. The cross-sections' own had a value for only 11, which missed by 0.02 eV on average, or as much as their size. Of the 16 classical barriers on the curves, 8 were under 0.1 eV, and the rest were 0.12 to 2.3 eV. So a high barrier or a small cross-section here doesn't show that the real capture is slow."}, "known_error": "A random sample, of 69 levels of 25 defects, was repeated in HSE06 in a cell about twice as large, at one k-point. In gaps over 2 eV the levels moved by 0.3% of the gap on average, the relaxation energies by 1.5% of their mean and the barriers by 5% of theirs. In narrower gaps those were 1.3%, 7% and 27%, the last mostly in a few cases. Cross-sections typically moved under twofold, but at worst by over 10⁵ (in Ge). By the later, fuller set of those repeats, about one in nine distances between the minima, and one in seven Huang–Rhys factors, moved by 10% or more. Searching 26 crossings in all coordinates changed their barriers by about 20% of their mean, and lowered 5 by over 0.1 eV. In a small cell, VASP's HSE06 repeated 172 sums of the two relaxation energies to 0.3% of their mean in the wider gaps, and to 0.5% in the narrower. In one more it ended in another electronic state, and was 55% higher. A barrier that rests on an extended curve is rough. Searching 61 defects again, with three times the random moves, found a lower state at 7 of their 183 stable charges (4%).", "definitions": "Q is the mass-weighted distance along the straight line from the higher charge's minimum (x = 0) to the lower's (x = 1). A charge's relaxation energy is its energy at the other's structure above its own minimum. Its phonon energy is from the cell's curvature along Q about that minimum, and its Huang–Rhys factor counts the phonons in its relaxation. A barrier on the curves is the least classical energy at which the two states meet, with the carrier at its band's edge. Tunnelling or a crossing off the line can make a real activation energy far lower, and a repulsive centre's field adds to it. Marcus's is (released − λ)²/4λ, for the mean relaxation energy λ, where the two are within twofold. A capture is inverted if it releases more than the final charge's relaxation energy. Light's energies are vertical ones, between the level and that band's edge. They're given where they lie in the gap and both charges keep the carrier on the defect, and don't show that it glows. A width is at half height, for a Gaussian. It takes one vibration along the line for all those in the cell, and so is narrower than they would give wherever soft and stiff ones both take part. A cross-section is for direct capture by many phonons alone, into one final structure, and is the coefficient over √(3kT/m), with the density-of-states mass. It leaves out capture through excited or hydrogen-like states, other vibrations, Auger capture and light, so a real one can be far larger. The carrier is taken to be in its band, though many oxides trap holes by themselves. A host's atom between the sites, with an empty site beside it, has sometimes just swung aside by about 1 Å, with its bonds whole. A small v is a vacancy.", "notes_with_values_in_HSE06_unless_they_name_another_method": ["Some of these results are doubtful; see the notes after them."], "band_gap_eV": {"HSE06": 5.77, "DD-r²SCAN": 6.95, "HISS": 6.62, "r²SCAN": 4.99}, "level_above_valence_band_eV": {"HSE06": 3.42, "DD-r²SCAN": 4.09, "HISS": 4.05, "r²SCAN": 2.83}, "distance_between_the_minima_u½Å": {"HSE06": 2.36, "DD-r²SCAN": 2.31, "HISS": 2.34, "r²SCAN": 2.3}, "longest_move_of_an_atom_Å": {"HSE06": 0.39, "DD-r²SCAN": 0.39, "HISS": 0.39, "r²SCAN": 0.38}, "part_of_each_relaxation_energy_from_ions_beyond_the_cell_eV": 0.21, "states": [{"charge": -1, "net_spin_μB": 1, "structure_in_HSE06": "One C lies on a 3-fold site of N, with 1 P at 1.67 Å and 2 Si at 1.78 Å. One P lies between the sites, with 1 C at 1.67 Å and 2 N at 1.67 to 1.70 Å. A 4-fold site of Si is empty, 1.73 Å from the C and 1.01 Å from the P. Those two atoms are 1.67 Å apart.", "relaxation_energy_eV": {"HSE06": 1.0, "DD-r²SCAN": 1.08, "HISS": 1.12, "r²SCAN": 0.94}, "phonon_energy_meV": {"HSE06": 34, "DD-r²SCAN": 37, "HISS": 37, "r²SCAN": 35}, "Huang_Rhys_factor": {"HSE06": 25.0, "DD-r²SCAN": 25.0, "HISS": 26.0, "r²SCAN": 23.0}}, {"charge": -2, "net_spin_μB": 0, "structure_in_HSE06": "One C lies on a 3-fold site of N, with 1 P at 1.74 Å and 2 Si at 1.76 Å. One P lies between the sites, with 1 C at 1.74 Å and 2 N at 1.75 to 1.84 Å. A 4-fold site of Si is empty, 1.72 Å from the C and 1.40 Å from the P. Those two atoms are 1.74 Å apart.", "relaxation_energy_eV": {"HSE06": 1.45, "DD-r²SCAN": 1.51, "HISS": 1.54, "r²SCAN": 1.39}, "phonon_energy_meV": {"HSE06": 45, "DD-r²SCAN": 47, "HISS": 47, "r²SCAN": 45}, "Huang_Rhys_factor": {"HSE06": 29.0, "DD-r²SCAN": 29.0, "HISS": 30.0, "r²SCAN": 28.0}}], "electron_capture": {"reaction": "C_N–P_Si(-1) + e⁻ → C_N–P_Si(-2)", "centre": "repulsive", "energy_released_eV": {"HSE06": 2.34, "DD-r²SCAN": 2.86, "HISS": 2.57, "r²SCAN": 2.16}, "barrier_on_the_curves_eV": {"r²SCAN": 0.09}, "Marcus's_barrier_eV": {"HSE06": 0.26, "DD-r²SCAN": 0.47, "HISS": 0.29, "r²SCAN": 0.21}, "emitted_light_eV": {"HSE06": 0.9, "DD-r²SCAN": 1.35, "HISS": 1.03, "r²SCAN": 0.76}, "its_width_at_0_K_eV": {"HSE06": 0.67, "DD-r²SCAN": 0.69, "HISS": 0.69}, "absorbed_light_that_frees_the_carrier_eV": {"HSE06": 3.35, "DD-r²SCAN": 3.94, "HISS": 3.69, "r²SCAN": 3.1}, "direct_multiphonon_cross_section_at_300_K_cm²": {"HSE06": 5.3e-19, "DD-r²SCAN": 1.7e-20, "HISS": 2.3e-19, "r²SCAN": 1e-18}, "its_range_among_the_hybrids_in_decades": 1.5, "in_HSE06": {"coupling_eV_per_u½Å": 0.022, "coupling_taken_at": "C_N–P_Si(-2)", "Sommerfeld_factor_at_300_K": 0.0019, "coefficient_at_300_K_cm³_per_s": 7.4e-12, "cross_section_cm²": {"150 K": 3.6e-20, "450 K": 2.3e-18}, "its_activation_energy_near_300_K_eV": 0.1}}, "hole_capture": {"reaction": "C_N–P_Si(-2) + h⁺ → C_N–P_Si(-1)", "centre": "attractive", "energy_released_eV": {"HSE06": 3.42, "DD-r²SCAN": 4.09, "HISS": 4.05, "r²SCAN": 2.83}, "barrier_on_the_curves_eV": {"HSE06": "not found, as the level stops moving", "DD-r²SCAN": "not found, as the level stops moving", "HISS": "not found, as the level stops moving", "r²SCAN": "not found, as the level stops moving"}, "Marcus's_barrier_eV": {"HSE06": 0.98, "DD-r²SCAN": 1.52, "HISS": 1.39, "r²SCAN": 0.59}, "emitted_light_eV": {"HSE06": 2.42, "DD-r²SCAN": 3.01, "HISS": 2.94, "r²SCAN": 1.89}, "its_width_at_0_K_eV": {"HSE06": 0.5, "DD-r²SCAN": 0.51, "HISS": 0.52, "r²SCAN": 0.49}, "absorbed_light_that_frees_the_carrier_eV": {"HSE06": 4.87, "DD-r²SCAN": 5.6, "HISS": 5.6, "r²SCAN": 4.23}, "no_cross_section": "The curves give none."}, "agreement_between_methods": {"the_level_lies": {"in the gap's upper half": "HSE06, DD-r²SCAN, HISS and r²SCAN"}, "the_electron's_capture_is": {"inverted": "HSE06, DD-r²SCAN, HISS and r²SCAN"}, "the_hole's_capture_is": {"inverted": "HSE06, DD-r²SCAN, HISS and r²SCAN"}, "range_of_λ_among_the_hybrids_as_percent_of_its_mean": 8}, "atoms_in_HSE06": {"orbital_that_takes_the_carrier": "By Löwdin's projections at x = 0.5 and one k-point, which can make like atoms differ, it has 45% on P1 (mostly p), 22% on C1 (mostly p), 8% on N2 (mostly p) and 7% on N1 (mostly p), and 1% on the half of the atoms that is furthest from the defect.", "bonds_and_near_distances_that_change_most_Å_from_-1_to_-2": ["N2–P1 1.698 → 1.836", "N1–P1 1.669 → 1.749", "C1–P1 1.666 → 1.736", "N2–Si3 1.763 → 1.721", "Si5–N2 1.743 → 1.706", "Si4–N1 1.761 → 1.727"], "columns": "atom | place at x = 0, in Å from the defect's middle | move to x = 1, in Å | moments at x = 0 and 1, in μB | Bader charges likewise", "nearest_atoms": ["C1 | -0.20 -0.49 -0.94 | 0.11 0.00 0.04 | 0.14 0.00 | -2.61 -2.67", "P1 | 0.54 0.00 0.47 | 0.36 -0.15 0.01 | 0.44 0.00 | 2.52 1.89", "N1 | 1.10 1.57 0.49 | 0.01 0.02 -0.01 | 0.09 0.00 | -2.30 -2.30", "N2 | -0.16 -0.50 1.94 | 0.01 -0.02 0.00 | 0.09 0.00 | -2.29 -2.26", "Si1 | -0.14 -2.27 -0.99 | 0.01 0.02 0.00 | 0.03 0.00 | 3.13 3.12", "Si2 | -0.33 0.52 -2.40 | 0.02 -0.02 0.06 | 0.03 0.00 | 3.13 3.11", "N3 | -1.78 1.59 0.50 | -0.04 0.02 -0.01 | 0.00 0.00 | -2.30 -2.30", "Si3 | -0.13 -2.26 1.94 | -0.01 0.02 0.00 | 0.02 0.00 | 3.19 3.18", "Si4 | 1.88 2.06 -1.00 | -0.01 0.01 0.02 | 0.01 0.00 | 3.19 3.19", "Si5 | -0.32 0.51 3.35 | 0.01 -0.02 -0.04 | 0.02 0.00 | 3.19 3.18"]}, "curves_in_HSE06": {"columns": "x | Q in u½Å | the cell's energy in eV above its own minimum, of C_N–P_Si(-1) | of C_N–P_Si(-2). Brackets mark a point that the curve leaves out, as one charge's electrons are changing their state there or before it, and a dash one that wasn't obtained.", "points": ["-2.44 | -5.75 | 2.121 | –", "-1.67 | -3.95 | 1.246 | (4.551)", "-0.93 | -2.20 | 0.526 | (3.450)", "-0.41 | -0.97 | 0.122 | 2.237", "0.00 | 0.00 | 0.000 | 1.242", "0.25 | 0.59 | 0.051 | 0.728", "0.50 | 1.18 | 0.208 | 0.333", "0.75 | 1.77 | 0.463 | 0.085", "1.00 | 2.36 | 0.797 | 0.000", "1.32 | 3.12 | 1.320 | 0.142", "1.67 | 3.93 | 2.011 | 0.593", "2.03 | 4.79 | (2.953) | 1.383", "2.43 | 5.75 | – | 2.572"]}, "host_crystal": {"primitive_cell_Å": ["0.0000 0.0000 -2.9061", "3.8027 -6.5865 0.0000", "-7.6055 0.0000 0.0000"], "supercell_matrix": [[0, 2, 1], [0, 1, -1], [-4, -1, 0]], "nearest_image_Å": 13.2, "means_over_directions_in_r²SCAN": {"optical_permittivity": 4.02, "static_permittivity": 7.75, "mean_longitudinal_optical_phonon_meV": 130}, "masses_of_one_band_and_valley_in_HSE06": {"electron": {"density_of_states": 0.71, "harmonic_mean": 0.47}, "hole": {"density_of_states": 1.0, "harmonic_mean": 0.96}}}, "notes_on_the_results": {"notes_with_values_in_HSE06_unless_they_name_another_method": ["This C_N–P_Si(-1) lies 0.76 eV above the lowest that was found at that charge, and so is metastable. The level between the two charges' lowest states is at 4.19 eV from the valence band's edge.", "In C_N–P_Si(-1), P has left its site.", "C_N–P_Si(-1) is never the lowest charge (a negative U), by at least 0.61 eV: 0 and -2 are equal at 4.79 eV from the valence band's edge.", "In C_N–P_Si(-2), P has left its site.", "In the search for starts this pair at -2 lay above its separated parts at every Fermi level, so there it isn't bound, and would last only while they can't move.", "In HSE06, DD-r²SCAN, HISS and r²SCAN the level stops moving along the line before it reaches the valence band. An excited state, which an extended curve may follow, or other motions could still take it there, so this doesn't show that holes are captured slowly.", "In HISS the carrier moves to other atoms on the way to the valence band, and the curves follow it. Its first orbital might still reach the band."]}, "run_times": ["HSE06 relaxation and search for lower electronic states in our DFT code, 4 runs (168 atoms): 16 to 33 s each on one H100.", "HSE06 in our DFT code: both charges' relaxations, the points of both curves, and the searches for lower electronic states (168 atoms): 130 s on one H100.", "HSE06 relaxation of the perfect supercell, and band edges in the primitive cell, in our DFT code (168 atoms): 27 s on one H200.", "HSE06 electron–phonon couplings with the band edges in our DFT code (168 atoms): 104 s on one H100.", "DD-r²SCAN in our DFT code: both charges' relaxations, the points of both curves, and the searches for lower electronic states (168 atoms): 172 s on one H100.", "DD-r²SCAN relaxation of the perfect supercell, and band edges in the primitive cell, in our DFT code (168 atoms): 17 s on one H200.", "HISS in our DFT code: both charges' relaxations, the points of both curves, and the searches for lower electronic states (168 atoms): 248 s on one H100.", "HISS relaxation of the perfect supercell, and band edges in the primitive cell, in our DFT code (168 atoms): 37 s on one H200.", "r²SCAN in our DFT code: both charges' relaxations, the points of both curves, and the searches for lower electronic states (168 atoms): 548 s on 32 vCPUs (Intel Xeon 6975P-C).", "r²SCAN relaxation of the perfect supercell, and band edges in the primitive cell, in our DFT code (168 atoms): 12 s on 32 vCPUs (AMD EPYC)."]}